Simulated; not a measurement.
{"formula": "Mn2Pd6Sn", "space_group": "P-1", "property": "magnetic ground state among collinear orders", "method": {"name": "r²SCAN", "program": "dft", "known_error": "On metals of V to Ni other than oxides and halides in our tests, it told rightly whether a magnet has a net moment or is an antiferromagnet in 82 of 96, made strong magnets' net moments 14% too large on average, and gave moments to 13 of 22 that have no magnetic order. Its competing phases and elements may have used any of our builds. Put on one zero, their energies agreed within 0.13 meV per atom in nine of ten, but about one magnetic run in fifty ended in another state."}, "notes": ["The moments are spins alone, and a site's is that within a sphere whose radius is about 0.4 of its atom's shortest bond.", "A label such as Pd1 counts that element's sites, in the structure's order.", "The values with spin–orbit coupling rest on a further run, with no atom moved and the spins started along c. All the others leave it out.", "Plain r²SCAN's moments in the antiferromagnetic metals that we tested were about right where the measured ones are large, but 1 to 2 μB too high where those are about 2 μB or less. Plain r²SCAN also gives moments, small or large, to many metals that have no magnetic order."], "caution": "Some of these results are doubtful; see the notes after them.", "structure": {"cell": {"a": 4.686, "b": 4.918, "c": 6.439, "alpha": 73.06, "beta": 78.8, "gamma": 83.42}, "sites": [["Mn", "2i", 0.3381, 0.6613, 0.3407], ["Pd", "2i", 0.1117, 0.5465, 0.771], ["Pd", "2i", 0.2189, 0.1187, 0.5568], ["Pd", "2i", 0.447, 0.2152, 0.1118], ["Sn", "1a", 0, 0, 0]], "relaxed_in": "r²SCAN", "starting_structure": "a calculated one from the Alexandria database"}, "values": {"magnetic_order": "antiferromagnetic", "kind_of_order_is_decided_in_this_method": true, "net_moment_μB_per_formula_unit": 0.0, "site_moments_μB": {"Mn": [4.14, -4.14], "Pd1": [0.07, -0.07]}, "with_spin_orbit": {"sizes_of_spin_moments_μB": {"Mn": 4.13}}, "without_it_on_the_same_k_points": {"sizes_of_spin_moments_μB": {"Mn": 4.14}}, "list_of_orders": [{"order": "spins opposed in all of the Mn–Mn pairs at 2.87 Å, none at 3.59 Å, all at 4.69 Å, 1/4 at 4.98 Å and all at 5.02 Å", "energy_meV_per_magnetic_atom": -68}, {"order": "the ground state's order (spins opposed in all of the Mn–Mn pairs at 2.87 Å, none at 3.59 Å, all at 4.69 Å, 3/4 at 4.98 Å and none at 5.02 Å)", "energy_meV_per_magnetic_atom": -67}, {"order": "spins opposed in all of the Mn–Mn pairs at 2.87 Å, none at 3.59 Å, none at 4.69 Å, 3/4 at 4.98 Å and all at 5.02 Å", "energy_meV_per_magnetic_atom": -53}, {"order": "spins opposed in all of the Mn–Mn pairs at 2.87 Å, all at 3.59 Å, all at 4.69 Å, half at 4.98 Å and none at 5.02 Å", "energy_meV_per_magnetic_atom": -36}, {"order": "parallel spins", "energy_meV_per_magnetic_atom": 0}]}, "ground_state": {"method": "r²SCAN", "program": "dft", "energy_above_hull_meV_per_atom": 50}, "notes_on_the_results": {"notes": ["By their coarse meshes of k-points, the list's energies can be several meV off.", "Spins are opposed in all of the Mn–Mn pairs at 2.79 Å and in none at 3.67 Å. The spins form alternating (1 −1 1) layers, 2.7 Å apart.", "This is the lowest state found from 16 collinear starts. The list's distances and energies, per Mn, are from rougher runs with fewer k-points, on the structure relaxed from parallel spins. With the two compared states relaxed and with the full k-points, this state lies 76 meV per Mn below parallel spins. The order that is lowest in the list ends 2.8 meV per Mn above this one. The list leaves out further states, from −34 up."]}}